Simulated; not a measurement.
{"formula": "LiNp2Cl11", "space_group": "Ibam", "property": "Mössbauer parameters", "of": {"nucleus": "237Np"}, "method": {"name": "r²SCAN+rVV10", "program": "dft", "known_error": "In our tests its isomer shifts missed 6 measured ones by 6 mm/s on average, of a range of 92."}, "notes": ["The parameters are for atoms at rest. They are calculated with harder PAW data than usual. Velocities are for the γ ray of 59.54 keV. The coupling is eQVzz, for the ground level's tabulated quadrupole moment Q of +3886 mb (Stone, IAEA, INDC(NDS)-0833, 2021).", "The isomer shift is against NpAl₂, from the density at the nucleus by a straight line that is fitted to the measured shifts of 6 sites. So few sites, of which only one is in a metal, make the known error itself unsure. The one of Np(VI) was missed by 16 mm/s when it was left out of the fit. We haven't compared this nucleus's calculated couplings with measured ones.", "Spin–orbit coupling is left out, which can move the gradients at and beside Np. In our tests it moved some heavy elements' by next to nothing, and Bi's in Bi₂Se₃ by over half.", "The gradients are those of the magnetic state, whose order, uneven filling of the orbitals or slight distortion can give a site a gradient or an asymmetry that the structure's symmetry forbids.", "The remaining notes are on the crystal's structure and ground state.", "A partly filled 5f shell has several states in r²SCAN, and a calculation can end in one that is up to 0.1 eV per atom above the lowest, with another gap and another ranking of the magnetic orders.", "The ground state's moments on neptunium are the spins alone, without the orbital moments that spin–orbit coupling brings. The real moments on neptunium, and their order, may be quite different, or they may vanish.", "r²SCAN puts the filled 5f levels of neptunium too high and the empty ones too low, so the real gap may be much wider than r²SCAN's, as it was by 1.5 to 2 eV in our tests of three dioxides.", "With spin–orbit coupling a gap in r²SCAN+rVV10 is usually too narrow, so it needn't be nearer the real one than the gap without.", "r²SCAN+rVV10 can choose the wrong magnetic order, or give one to a crystal that really has none."], "values": {"sites": {"Np": {"isomer_shift_mm_per_s": -26, "quadrupole_coupling_mm_per_s": null}}}, "structure": {"cell": {"a": 10.441, "b": 13.564, "c": 12.993}, "sites": [["Li", "4a", 0, 0, 0.25], ["Np", "8j", 0.2355, 0.4205, 0], ["Cl", "4d", 0.5, 0, 0], ["Cl", "8j", 0.0597, 0.8311, 0], ["Cl", "16k", 0.1551, 0.3142, 0.1398], ["Cl", "16k", 0.1801, 0.043, 0.1312]], "relaxed_in": "r²SCAN+rVV10", "starting_structure": "a calculated one from the Alexandria database"}, "ground_state": {"method": "r²SCAN+rVV10", "program": "dft", "energy_above_hull_meV_per_atom": 100, "magnetic_order": "antiferromagnetic"}, "notes_on_the_results": {"notes": ["At Np the calculation gives a quadrupole coupling eQVzz of −20.00 mm/s, from Vzz = −10.2 at 70° to its shortest bond (to Cl) and η = 0.33, with Vzz in 10²¹ V/m².", "No quadrupole coupling is given as a value, since the f shell may be partly filled, and this calculation can't be relied on for which of its orbitals are filled.", "No hyperfine field is given, since at Np it usually comes mostly from the 5f electrons' orbital moment, which needs spin–orbit coupling."]}, "run_times": {"this_property": ["r²SCAN+rVV10 single point with electric field gradients (28 atoms, 45 k-points, spin-polarised, 800 eV cutoff): 22 min on 16 vCPUs (Intel Xeon)."]}}